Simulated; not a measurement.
{"formula": "C7H7Ag2BrO8S", "space_group": "P-1", "property": "band gap", "method": {"name": "HSE06, without phonons or spin–orbit coupling, but for the values that name the coupling", "program": "dft", "known_error": "In our tests on 80 compounds of Cu or Ag, HSE06 missed the measured gap by 0.35 eV on average, and was usually too narrow."}, "notes": ["Coordinates of k are in the reciprocal axes of the conventional cell."], "structure": {"cell": {"a": 6.47, "b": 9.288, "c": 10.101, "alpha": 82.81, "beta": 74.65, "gamma": 87.8}, "sites": [["Ag", "2i", 0.0335, 0.356, 0.4677], ["Ag", "2i", 0.347, -0.0248, 0.8579], ["H", "2i", 0.0599, 0.5998, 0.0991], ["H", "2i", 0.1849, 0.0574, 0.3782], ["H", "2i", 0.1871, 0.0775, 0.5268], ["H", "2i", 0.2807, 0.8034, 0.6563], ["H", "2i", 0.399, 0.2468, 0.6383], ["H", "2i", 0.4949, 0.8893, 0.611], ["H", "2i", 0.4705, 0.6775, 0.7665], ["C", "2i", 0.1883, 0.5825, 0.1499], ["C", "2i", 0.2536, 0.6962, 0.2054], ["C", "2i", 0.2887, 0.4483, 0.1608], ["C", "2i", 0.3104, 0.4839, 0.6437], ["C", "2i", 0.4207, 0.6789, 0.2711], ["C", "2i", 0.4519, 0.4273, 0.2262], ["C", "2i", 0.4812, 0.459, 0.7172], ["O", "2i", 0.0416, 0.1507, 0.8768], ["O", "2i", 0.0661, 0.9188, 0.3208], ["O", "2i", 0.2294, 0.6088, 0.6312], ["O", "2i", 0.2572, 0.3744, 0.5956], ["O", "2i", 0.235, 0.1235, 0.4317], ["O", "2i", 0.3073, 0.9601, 0.091], ["O", "2i", 0.3395, 0.8988, 0.6542], ["O", "2i", 0.5175, 0.2074, 0.6803], ["S", "2i", 0.134, 0.8689, 0.1841], ["Br", "2i", 0.2013, 0.2926, 0.0845]], "relaxed_in": "r²SCAN+rVV10", "starting_structure": "a measured one from the Crystallography Open Database"}, "values": {"band_gap_eV": 3.54, "gap_type": "indirect, but nearly direct", "valence_top_at": "zone-boundary point k = (0, 0.5, 0)", "conduction_bottom_at": "zone-boundary point k = (0.5, 0, 0.5)", "least_direct_gap_eV": 3.57, "least_direct_gap_at": "zone-boundary point k = (0.5, 0.5, 0.5)", "band_gap_with_spin_orbit_eV": 3.5}, "ground_state": {"method": "r²SCAN+rVV10", "program": "dft", "energy_above_hull_meV_per_atom": 210, "band_gap_eV": 2.7, "magnetic_order": "none"}, "notes_on_the_results": {"notes": ["The gap with spin–orbit coupling is HSE06's, less the 0.04 eV that the coupling takes from the gap in r²SCAN on this structure.", "The remaining notes are on the crystal's structure and ground state.", "Its volume ends 5% smaller than in the measured structure from which it began. The calculation leaves out thermal and zero-point expansion."]}, "run_times": {"this_property": ["HSE06 single point with band energies (52 atoms, 16 k-points, bands at 5 k-points): 47 s on 32 vCPUs (AMD EPYC).", "r²SCAN single point, 2 runs (52 atoms): 9 s (16 k-points) and 25 s (72 k-points) on 16 vCPUs (AMD EPYC).", "r²SCAN single point with band energies, 3 runs (52 atoms, 16 k-points): from 13 s (bands at 15 k-points) to 32 s (bands at 84 k-points) on 16 vCPUs (AMD EPYC), summing to 73 s.", "r²SCAN+SOC single point with band energies (52 atoms, 16 k-points, with a search for the band edges over many further k-points): 39 s on 16 vCPUs (AMD EPYC).", "Together these used 64 vCPU-minutes.", "Of these, the runs added for a study of the band edges with spin–orbit coupling (methods run: r²SCAN, r²SCAN+SOC) used 39 vCPU-minutes.", "A calculation may also rest on runs that weren't added for it."]}}